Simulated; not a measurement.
{"formula": "Ti4Ta2NbMo2", "space_group": "P-1", "property": "optical response and colour of a metal", "method": {"name": "r²SCAN", "program": "dft", "known_error": "In our tests on 21 metals, its reflectance near 633 nm missed the measured one by 4 percentage points in the median, but by 19 to 28 in copper, TiN and AuAl₂, and in an earlier test by 38 in VN."}, "notes": ["The spectrum is that of independent particles, without local fields or spin–orbit coupling. The free electrons' damping isn't calculated, but taken as 0.1 eV. The transitions between bands are smeared by 0.1 eV, and their lifetimes, which would smooth peaks and dips, are left out.", "A reflectance is a flat surface's at normal incidence, and the colour is that of its mirror reflection in daylight. They and ε are means over polarisations. The film is free-standing and has that mean ε, and the sunlight is AM1.5G. The sphere is far smaller than the wavelength, and a value for a range is a mean over photon energy. The dip is the lowest clear local minimum from 390 to 750 nm, and its place is only rough.", "The lowest plasmon is taken as the first energy at which ε₁ rises through zero with an ε₂ under 2, or under 5 if that zero is sharp. The strongest peak of energy loss can lie far higher. Over 8 eV ε₁ often grazes zero, so the plasmon can be many eV wide, and another zero could have counted. Its energy hasn't been tested against measurement."], "values": {"unscreened_plasma_energy_of_free_electrons_eV": 3.98, "least_unscreened_plasma_energy_over_polarisations_eV": 3.58, "polarisation_of_plasmon_and_onset": "in the direction in which the crystal conducts best", "lowest_plasmon_eV": 10.07, "interband_onset_eV": null, "reflectance_percent": {"450 nm": 51, "550 nm": 51, "633 nm": 58, "650 nm": 60}, "permittivity_at_633_nm": {"ε1": -4.6, "ε2": 19}, "dip_in_reflectance": {"wavelength_nm": 510, "reflectance_percent": 50}, "interband_ε2": {"0.5 eV": 107, "0.75 eV": 77, "1 eV": 53, "1.25 eV": 39, "1.5 eV": 28, "2 eV": 18, "3 eV": 19, "5 eV": 13}, "plasmonic_quality_−ε1/ε2_at_633_nm": 0.24, "colour_CIELAB": {"L*": 77, "a*": 5, "b*": 1, "C*": 5}, "sunlight_absorbed_by_an_opaque_piece_percent": 36, "daylight_through_a_10_nm_film_percent": 25, "width_of_hyperbolic_range_eV": 0.0, "absorption_of_a_small_sphere_in_water_um2_per_um3": {"400 to 700 nm": 13, "700 to 1350 nm": 4.0}, "mean_interband_ε2_from_800_to_2500_nm": 57}, "structure": {"cell": {"a": 5.341, "b": 5.364, "c": 5.357, "alpha": 94.04, "beta": 93.93, "gamma": 94.09}, "sites": [["Ti", "2i", 0.2447, 0.9083, 0.5579], ["Ti", "2i", 0.4427, 0.7559, 0.091], ["Ta", "2i", 0.096, 0.4405, 0.7596], ["Nb", "1a", 0, 0, 0], ["Mo", "2i", 0.3318, 0.3366, 0.3349]], "relaxed_in": "r²SCAN", "starting_structure": "a calculated one from the Alexandria database"}, "ground_state": {"method": "r²SCAN", "program": "dft", "energy_above_hull_meV_per_atom": 44, "magnetic_order": "none"}, "notes_on_the_results": {"notes": ["The free electrons' plasma energy is 3.98 eV (4.6 at 50° from c, 3.7 at 32° from a and 3.6 at 36° from b). The plasmon is given for light polarised in the direction in which the crystal conducts best. That polarisation's ε₁ first rises through zero at 2.28 eV, but with an ε₂ of 15 that is too damped to count as a plasmon. The lowest zero that is sharp, or has little loss, is the plasmon at 10.07 eV.", "For light polarised in the direction in which the crystal conducts best, the ε₂ of the transitions between bands is already over 1 at 0.3 eV, the lowest energy that is looked at, so no onset is given. A clear window, in which it stays under 1 just above the plasmon, is looked for only where the plasmon lies under 5 eV.", "At 633 nm, depending on the polarisation, the reflectance runs from 56 to 60%, a contrast of 3 points by the unrounded values.", "The absorption of a small sphere of it in water has no strong, clear peak between 0.5 and 5 eV, but rises to 35 μm² per μm³ by 5 eV. The sphere's plasmon needs ε₁ near −3.5 and a small ε₂.", "From 3.08 eV to 3.84 eV, ε₁ is negative for one polarisation and positive for another, and that is the widest of several such stretches. But to count as hyperbolic it has to be larger in size than ε₂ in both, and no such range is 0.05 eV wide. Within that stretch it comes nearest at 3.59 eV, where ε is −0.88 + 18i at 30° from b and 0.97 + 20i at 32° from a."]}, "run_times": {"this_property": ["r²SCAN single point with independent-particle optics (9 atoms, 432 k-points, 150 bands, k·p interpolation between the k-points): 91 s on 16 vCPUs (AMD EPYC)."]}}